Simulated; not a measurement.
{"formula": "Y12Ni6Ge", "space_group": "Im-3", "property": "magnetic moments under pressure", "method": {"name": "r²SCAN, from cells of slightly less and more volume with the shape and atoms relaxed, at 0 K", "program": "dft", "known_error": "In our tests of r²SCAN on three strongly magnetic metals, the net moment's fall with pressure was within 12% of the measured one in two of them, but three times too small in YFe₂, and in 29 crystals whose d ln m/d ln V was 1 or more, another meta-GGA found no magnetic order in half, and typically differed by a factor of two in the rest."}, "caution": "The crystal's structure or ground state is in some doubt; see the notes after the results.", "values": {"log_moment_slope_with_log_volume": 6.71, "hydrostatic_bulk_modulus_GPa": 60.1}, "structure": {"cell": {"a": 9.668}, "sites": [["Y", "24g", 0, 0.1882, 0.3023], ["Ni", "12e", 0.1217, 0, 0.5], ["Ge", "2a", 0, 0, 0]], "relaxed_in": "r²SCAN", "starting_structure": "a guess, made by putting other elements into another crystal's structure, and relaxing or resizing it with learned potentials"}, "ground_state": {"method": "r²SCAN", "program": "dft", "energy_above_hull_meV_per_atom": 25, "magnetic_order": "ferromagnetic", "kind_of_order_is_decided_in_this_method": false}, "notes_on_the_results": {"notes": ["With 2% less and more volume (steps of 0.02 in ln V), and the shape and atoms relaxed, in the same magnetic order, the pressure changes by +1.25 and −1.15 GPa, which is a bulk modulus of 60.1 GPa.", "The integral of the spin density's size, which is 0.09 μB per atom, changes by −15.38% when squeezed and by +11.45% when stretched, so d ln m/d ln V is 6.71. The net moment changes by −0.241 and +0.181 μB per formula unit.", "The remaining notes are on the crystal's structure and ground state.", "The magnetic order is undecided, since the lowest states are too close to rank with confidence. DFT often gives a metal weak moments that the real one lacks, so this one's may not be real."]}, "run_times": {"this_property": ["r²SCAN relaxation in a fixed cell, 3 runs (19 atoms, 6×6×6 k-mesh, spin-polarised): from 21 s (2 steps) to 84 s (4 steps) on 16 vCPUs, summing to 2.3 min."]}}